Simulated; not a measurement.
{"film": "amorphous In–Ga oxide (In:Ga = 3:1)", "defect": "an oxygen vacancy", "method": "Plane-wave PAW DFT in VASP 6.6.1, with the potentials In_d, Ga_d_GW, Zn, O and H, at 450 eV, in a periodic amorphous cell of about 72 metal atoms, made self-consistent at the one k-point (¼, ¼, ¼). Each run begins with a rough one in PBEsol, which in a charged cell gives a BRMIX warning, as it starts from neutral atoms. Every run is a single point at a structure that r²SCAN relaxed in our DFT code, in a cell that a learned potential had quenched. A defect's structure is a minimum from a search about one site. It needn't be the lowest there, nor its charge the stable one. The cell has one defect for about 100 O, and a uniform background cancels any charge. Its O are matched to the perfect film's by the least movement, which also names any vacant site, and a distance from the defect is from the nearest of that site and its H. The O K edge is the absorption of X-rays by one O's 1s electron, in the dipole approximation, as the mean of three polarisations. The cell is made self-consistent, without spin, with a whole 1s electron or half of one taken from that O and from the cell, in the meta-GGA r²SCAN or LAK. With that density held, the empty levels are found at four special k-points. A line's energy is its level, plus the cost in total energy of the whole hole in the same functional, plus one constant for each method, which puts crystalline ZnO's highest peak at 537.6 eV, the median of seven published spectra, which span 1.1 eV. Lines are Gaussians, 1 eV wide at half height, and there are no vibrations or excitations of a second electron. Everything is for 528 to 548 eV. The edge is where the cross-section first reaches 0.25 Mb, the mean energy is weighted by it, and a peak is a maximum that stands out by 3% of the highest. An initial-state shift is the depth of r²SCAN's 1s level with no hole, less the mean in the perfect cell. For that, the levels of the half of the atoms that lie furthest from the defect are aligned with the perfect cell's. The O is the hydroxyl's, or at a vacancy the one within 4 Å whose level the vacancy changes most, up or down. It's compared with the O at the same site of the perfect film. A film's spectrum would be the mean over all its O. In, Ga and Zn count as bonded to O within 2.65, 2.35 and 2.5 Å, and to H within 2.45, 2.2 and 2.25, and H to O within 1.3.", "film's_making": "The film is modelled by 8 cubic, periodic and stoichiometric cells of 180 atoms, with no surface and no hydrogen of their own. A learned potential cooled each from a melt, at 10 K/ps from 1,900 to 700 K, at no pressure. r²SCAN relaxed the cells to zero pressure, though a cube keeps a shear stress of about 1 GPa, and aged them: it put a vacancy (neutral, and +2) or a proton at each O, or a hydride beside each metal atom, relaxed, undid that and relaxed again, and kept any form that was over 0.04 eV lower with no O–O or metal–metal bond. A wider search can still find lower ones. A sputtered or ALD film isn't made so, and its structure may differ.", "known_errors": "At three sites in r²SCAN with a whole hole, a 3×3×3 mesh in place of the four k-points changed the cross-section by 1% on average, and moved the edge and peaks by at most 0.1 eV, though a faint peak can come or go. No larger cell was tried, and no second code has repeated a spectrum.", "lab_check": "Six measured peaks of crystalline β-Ga₂O₃, In₂O₃ and Mg(OH)₂ were compared with our nearest ones. On the scale that we had fixed beforehand, from the highest peaks of ZnO and MgO, r²SCAN's with a whole hole were 1.0 eV off on average, or 30% of the peaks' spacing, which misses our bar of 15%. That matched different peaks of MgO, so after seeing the spectra we set the scale here on ZnO alone. On it the miss is 0.5 eV (15%) with a whole hole in either functional, which is no fresh test. Half a hole does as well on the oxides, but gives no separate first peak in the hydroxide. The heights weren't checked, and we found no measured spectrum of a film like these or of a defect.", "series": "O K edges: oxygen vacancies in amorphous In–Ga oxide (In:Ga = 3:1)", "cell": {"name": "cell 3, site 142", "atoms_with_no_defect": "In54 Ga18 O108", "side_Å": 13.35, "film's_density_g/cm³": 6.51}, "charge": "0", "metals_about_the_vacant_site_in_the_perfect_film": "InGa2", "atoms_within_4_Å_of_the_defect_or_described_below,_by_their_numbers_in_this_cell,_xyz_in_Å": "the vacant site: 0.00 0.00 0.00; Ga 70: -0.45 0.92 1.23; Ga 56: 1.73 0.77 -0.13; In 19: -1.57 0.41 -1.25; O 168: 1.29 1.22 1.91; O 98: -0.72 -1.30 -2.42; O 150: -1.38 -0.05 2.53; O 178: 2.19 0.08 -1.95; O 80: -0.21 1.67 -2.46; O 169: 1.60 2.52 -0.57; O 110: -2.88 -0.99 -0.30; O 139: 3.14 -0.32 0.44; Ga 63: -0.13 -2.82 -1.48; In 49: -2.22 -1.79 1.46; O 92: -0.97 2.68 1.57; O 137: -2.88 1.82 -0.31; O 148: -1.31 -3.19 -0.15; O 104: 1.57 -2.94 -0.92; In 52: 0.73 -0.07 -3.42; In 13: 3.20 -1.69 -1.26", "O": "atom 168", "is": "the most changed O within 4 Å", "neighbours_(and_how_many_O_each_metal_has)": "Ga at 1.90 Å (3 O), Ga at 2.14 Å (4 O), In at 2.19 Å (6 O), In at 2.37 Å (6 O)", "from_the_defect_Å": 2.61, "in_the_perfect_film": "Ga at 1.82 Å (4 O), In at 2.13 Å (6 O), In at 2.28 Å (6 O)", "moved_from_there_Å": 0.15, "initial-state_shift_in_r²SCAN_eV": 0.2, "of_which_the_change_from_the_perfect_film_eV": 0.3, "absorption_in_the_perfect_film": {"cross-section_in_Mb_at_every_0.5_eV_from_528_eV": {"r²SCAN, whole hole": "0.00 0.00 0.00 0.00 0.00 0.02 0.06 0.14 0.27 0.46 0.68 0.88 0.96 0.93 0.79 0.63 0.64 0.76 0.90 0.88 0.80 0.78 0.72 0.65 0.60 0.57 0.51 0.46 0.43 0.40 0.38 0.32 0.29 0.31 0.31 0.28 0.27 0.29 0.30 0.32 0.35", "r²SCAN, half a hole": "0.00 0.00 0.00 0.00 0.02 0.05 0.10 0.18 0.28 0.42 0.65 0.89 0.99 0.87 0.72 0.69 0.75 0.86 0.95 0.98 1.02 1.00 0.95 0.88 0.83 0.73 0.65 0.59 0.55 0.56 0.48 0.39 0.39 0.38 0.33 0.31 0.31 0.32 0.34 0.37 0.41", "LAK, whole hole": "0.00 0.00 0.00 0.00 0.01 0.02 0.07 0.14 0.28 0.47 0.68 0.87 0.94 0.91 0.76 0.60 0.59 0.72 0.85 0.84 0.78 0.76 0.70 0.60 0.56 0.55 0.50 0.46 0.43 0.40 0.37 0.32 0.30 0.32 0.31 0.27 0.26 0.27 0.29 0.31 0.34"}, "peaks_in_eV_(and_Mb)": {"r²SCAN, whole hole": "534.1 (0.96), 537.2 (0.91), 544.7 (0.32)", "r²SCAN, half a hole": "533.9 (0.99), 538.1 (1.02)", "LAK, whole hole": "534.1 (0.95), 537.2 (0.86)"}, "edge_eV": {"r²SCAN, whole hole": 531.93, "r²SCAN, half a hole": 531.85, "LAK, whole hole": 531.91}, "mean_energy_eV": {"r²SCAN, whole hole": 538.41, "r²SCAN, half a hole": 538.68, "LAK, whole hole": 538.4}}, "absorption_with_the_defect": {"cross-section_in_Mb_at_every_0.5_eV_from_528_eV": {"r²SCAN, whole hole": "0.00 0.00 0.00 0.00 0.01 0.06 0.15 0.32 0.48 0.58 0.74 0.87 0.79 0.64 0.54 0.52 0.62 0.71 0.71 0.72 0.80 0.82 0.76 0.72 0.72 0.64 0.57 0.54 0.48 0.46 0.43 0.35 0.33 0.34 0.31 0.25 0.24 0.26 0.30 0.34 0.34", "r²SCAN, half a hole": "0.00 0.00 0.00 0.02 0.06 0.13 0.25 0.42 0.52 0.60 0.81 0.96 0.87 0.67 0.55 0.59 0.73 0.78 0.75 0.80 0.91 0.94 0.90 0.93 0.92 0.84 0.79 0.67 0.60 0.59 0.50 0.44 0.44 0.41 0.32 0.29 0.29 0.33 0.37 0.37 0.38", "LAK, whole hole": "0.00 0.00 0.00 0.00 0.02 0.06 0.17 0.34 0.48 0.56 0.72 0.86 0.78 0.63 0.53 0.51 0.59 0.66 0.66 0.69 0.77 0.80 0.73 0.68 0.68 0.62 0.56 0.54 0.49 0.45 0.41 0.34 0.34 0.35 0.31 0.25 0.23 0.25 0.29 0.33 0.33"}, "peaks_in_eV_(and_Mb)": {"r²SCAN, whole hole": "533.5 (0.87), 538.3 (0.83)", "r²SCAN, half a hole": "533.5 (0.96), 536.4 (0.78), 538.3 (0.94), 539.7 (0.94)", "LAK, whole hole": "533.5 (0.86), 538.4 (0.81)"}, "edge_eV": {"r²SCAN, whole hole": 531.31, "r²SCAN, half a hole": 531.01, "LAK, whole hole": 531.26}, "mean_energy_eV": {"r²SCAN, whole hole": 538.44, "r²SCAN, half a hole": 538.53, "LAK, whole hole": 538.42}}, "change_from_the_perfect_film_eV": {"edge": {"r²SCAN, whole hole": -0.62, "r²SCAN, half a hole": -0.85, "LAK, whole hole": -0.66}, "mean energy": {"r²SCAN, whole hole": 0.03, "r²SCAN, half a hole": -0.15, "LAK, whole hole": 0.02}}, "run_times": ["r²SCAN ground state, with core levels and field gradients, in VASP, 2 runs (179 to 180 atoms): 500 to 660 s each on 16 vCPUs (AMD EPYC, Intel Xeon).", "r²SCAN single point with a core hole, and its absorption at that density, in VASP, 2 runs (179 to 180 atoms): 2,474 to 4,086 s each on 16 vCPUs (AMD EPYC, Intel Xeon).", "r²SCAN single point with half a core hole, and its absorption at that density, in VASP, 2 runs (179 to 180 atoms): 2,447 to 2,452 s each on 16 vCPUs (AMD EPYC, Intel Xeon).", "LAK single point with a core hole, and its absorption at that density, in VASP, 2 runs (179 to 180 atoms): 1,745 to 2,178 s each on 16 vCPUs (AMD EPYC, Intel Xeon).", "LAK ground state, with core levels and field gradients, in VASP, 2 runs (179 to 180 atoms): 690 to 813 s each on 16 vCPUs (AMD EPYC)."]}